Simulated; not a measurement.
{"formula": "Na3Sc2AlO6", "space_group": "C2/m", "property": "refractive index and optical absorption", "method": {"name": "r²SCAN by independent particles, moved to HSE06's gap, without excitons, local fields, phonons or spin–orbit coupling", "program": "dft", "known_error": "In our tests on 54 crystals with direct gaps over 1.2 eV, it missed the refractive index measured below the gap by 3% on average, while Abbe numbers were about a quarter too high, and absorption near the edge was often only half the measured."}, "notes": ["The onsets share the error of HSE06's gap. In our tests on 19 crystals other than halides to which it gave over 6 eV, HSE06 missed the measured gap, mostly an edge of absorption, by 0.65 eV on average, and was usually too narrow.", "Coordinates of k are in the reciprocal axes of the conventional cell.", "The remaining notes are on the crystal's structure and ground state.", "The gap in r²SCAN is typically 20 to 30% too narrow, by our tests."], "structure": {"cell": {"a": 5.308, "b": 9.201, "c": 5.652, "beta": 108.25}, "sites": [["Na", "2a", 0, 0, 0], ["Na", "4g", 0, 0.3359, 0], ["Sc", "4h", 0, 0.1667, 0.5], ["Al", "2d", 0, 0.5, 0.5], ["O", "4i", 0.2535, 0, 0.6969], ["O", "8j", 0.2229, 0.3434, 0.6997]], "relaxed_in": "r²SCAN", "starting_structure": "a calculated one from the Alexandria database"}, "values": {"refractive_index_at_long_wavelengths": 1.78, "electronic_permittivity": 3.18, "refractive_index_at_589_nm": 1.81, "refractive_index_at_589_nm_by_polarisation": {"perpendicular to the ab plane": 1.74, "along a": 1.84, "along b": 1.84}, "birefringence_at_long_wavelengths": 0.09, "birefringence_at_589_nm": 0.096, "abbe_number": 46, "onset_of_direct_absorption_at_1_per_μm_eV": 6.51, "onset_above_band_gap_eV": 0.38, "onset_of_direct_absorption_at_10_per_μm_eV": 6.75, "direct_absorption_at_589_nm_per_μm": 0, "efficiency_of_an_ideal_solar_cell_0.5_μm_thick_by_direct_absorption_percent": 0.0}, "ground_state": {"method": "r²SCAN", "program": "dft", "energy_above_hull_meV_per_atom": 50, "magnetic_order": "none"}, "notes_on_the_results": {"notes": ["Every transition is moved up by 1.27 eV, which makes the least direct gap 6.38 eV, as in HSE06. The band gap in HSE06 is 6.13 eV, and without phonons nothing is absorbed between the two.", "The transition across r²SCAN's least direct gap, at the zone-boundary point k = (0, 1, 0), is forbidden or nearly so: its Kane energy 2|p|²/m is under 0.01 eV. The first transition at that point whose mean Kane energy is 1 eV or more lies 0.71 eV higher.", "Some polarisation reaches 1 per μm at 6.43 eV, and at 6.59 eV all of them do, a spread of 0.16 eV. The first polarisation lies at 49° from a and the last at 26° from c, 86° apart.", "Up to 13 eV, the mean ε₂, smoothed by 0.1 eV, has peaks of 4.4 at 7.1 eV, 3.6 at 8.9 eV and 5.8 at 10.3 eV."]}, "run_times": {"this_property": ["HSE06 single point with band energies (12 atoms, 36 k-points, bands at 7 k-points): 9 s on 16 vCPUs (Intel Xeon).", "r²SCAN single point with independent-particle optics (12 atoms, 135 k-points, 86 bands, k·p interpolation between the k-points): 89 s on 4 vCPUs (Intel Xeon).", "r²SCAN single point with independent-particle optics (12 atoms, 135 k-points, 1 k-point for the optics, 31 empty bands): 18 s on 4 vCPUs (Intel Xeon).", "Together these used 9.5 vCPU-minutes."]}}